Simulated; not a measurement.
{"property": "XPS core-level shifts at a defect", "host": "diamond", "formula": "C", "space_group": "Fd-3m", "defect": "Mg on a site of C next to Si on a site of C", "symbol": "Mg_C–Si_C(0)", "charge": 0, "series": ["Core-level shifts of Mg in diamond", "Core-level shifts of Si in diamond", "Core-level shifts of the host's atoms around a guest on a site of C next to Si on a site of C in diamond"], "method": "Every value is calculated by DFT, and not measured, in the plane-wave PAW program VASP 6.6.1. The cell has 216 sites, on a lattice from r²SCAN in our DFT code, with one mean-value k-point, a cutoff of 410 eV and the PAW files C, Mg_GW and Si_GW. The start is the lowest state of this charge in an earlier search of many sites, shapes and spins, in r²SCAN and HSE06. Its relaxation is in the meta-GGA r²SCAN, as a closed shell. That state's bonds, charges and core levels are used to choose at most three atoms, within 5.5 Å of the defect. On that structure, r²SCAN, the screened hybrid HSE06 and the GGA PBEsol give each one's binding energy as the difference of two total energies (ΔSCF), without and with a whole core hole. Its electron leaves the cell, the valence electrons relax, and the atoms and the other core electrons are held. The hole has no spin, and there is no spin–orbit coupling. Such an energy holds a constant of the PAW file, so only its shift is given, from a reference in the same supercell. Our own code aligns each cell with the perfect one by its far atoms' core levels, and takes out the potential of a charged defect's images, as Kumagai and Oba's point charges (Phys. Rev. B 89, 195205) in the crystal's calculated static permittivity. The warm-ups start from neutral atoms' density, which in a charged cell draws a harmless warning from VASP's mixer (BRMIX).", "definitions": "A positive shift is to a higher binding energy. It's that between two peaks of one sample, with one Fermi level, in the limit of few defects. A defect that moves the Fermi level also moves all the peaks together, which isn't counted. A charged defect's own potential is counted, with no screening by free carriers or by a nearby defect of the other sign. The initial-state part is from the Kohn–Sham core level in the ground state, and the screening part is the rest, which is negative where the electrons screen the hole better than at the reference. The final state is the one that an SCF with a closed shell reached, and there are no satellites, widths or intensities. Few atoms lie beside a dilute defect, so a shift doesn't show that its peak could be seen. A small v is a vacancy.", "lab_check": "This method missed its lab check, whose mark was a mean miss of 25%. On 36 shifts of a host's atom with one or two known bonds changed, r²SCAN's mean miss was 0.63 eV, or 56% of the measured shifts' mean size (59% in HSE06 and 52% in PBEsol). Of the 34 that were measured at 0.3 eV or more, it gave 33 the right sign and 1 almost no shift, but it gave the smaller shift of Si–H in silicon the wrong sign. All are lines of O, C, Si, Ge or As, so no metal's line was checked, and none was measured at a lone defect in a bulk crystal. They are of the same bond at a surface, at an interface or in a film, where its strain, screening and charge differ. Our shift was too large in 13 of the 14 where our defect was charged (mostly O–H), and too small in 15 of the 22 where it was neutral. On 6 shifts between two forms of a guest, mostly in heavily doped or implanted samples, r²SCAN's mean miss was 2.55 eV (89%), with every sign right. Most of that miss is from two shifts in SiO₂ between forms of opposite charge, which it made about 2.5 times too large.", "known_error": "In our tests in r²SCAN, a cell about twice as large moved 35 shifts at 16 charged defects by a mean 0.02 eV (1.5% of their mean size) and at most 0.08, and 12 shifts at 6 neutral ones by a mean 0.04 eV (6%) and at most 0.15, at a deep defect in silicon. A cutoff of 600 eV with harder PAW files for the light elements moved 20 shifts by a mean 0.01 eV (0.7%). Like atoms' core levels in the perfect cells differ by up to 0.04 eV, and mostly by under 0.01, so a shift of under 0.1 eV means little. Searching 61 defects again, with three times the random moves, found a lower state at 7 of their 183 stable charges (4%).", "notes": ["A list of an atom's neighbours stops at twelve or fourteen, and may skip mere contacts, so more atoms can lie within its range of lengths.", "With one k-point, atoms that should be alike beside a deep defect in silicon can differ in their places and shifts, and the most shifted of them is the one given. This host has shown the same error.", "In our test on one pair of gas molecules, the frozen core of this PAW file for Mg made the Mg 2p shift 13% larger than all-electron ΔSCF's in PySCF.", "In our tests on a few gas molecules, the frozen core of this PAW file for Si made Si 2p shifts about 10% larger than all-electron ΔSCF's in PySCF with bonds to F or Cl, and about 20% with bonds to O."], "lines": [{"line": "Mg 2p", "atom": "Mg1", "which": "the defect's own Mg", "neighbours_in_r²SCAN": "9 C at 1.82 to 2.11 Å and 1 Si at 2.20 Å", "against": "the line of Mg_C(-2) in the same crystal", "shift_eV": {"r²SCAN": 4.77, "HSE06": 4.91, "PBEsol": 4.62}, "agreement_between_methods": "The three methods agree on the sign. They span 0.29 eV, or 6% of their mean size.", "parts_in_r²SCAN_eV": {"initial_state": 4.67, "screening": 0.1}, "alignment_and_images_included_in_r²SCAN_eV": 1.32, "reference_sites_in_r²SCAN": [{"neighbours": "14 C at 1.83 to 2.56 Å"}]}, {"line": "Si 2p", "atom": "Si2", "which": "the defect's own Si", "neighbours_in_r²SCAN": "6 C at 1.82 to 2.27 Å and 1 Mg at 2.20 Å", "against": "the line of Si_C(0) in the same crystal", "shift_eV": {"r²SCAN": 0.39, "HSE06": 0.52, "PBEsol": 0.34}, "agreement_between_methods": "The three methods agree on the sign. They span 0.18 eV, or 43% of their mean size.", "parts_in_r²SCAN_eV": {"initial_state": 0.79, "screening": -0.4}, "alignment_and_images_included_in_r²SCAN_eV": 0.01, "reference_sites_in_r²SCAN": [{"neighbours": "4 C at 1.72 Å"}]}, {"line": "C 1s", "atom": "C7", "which": "the C whose bonds the defect changes most, or one of several such, which is on or near a site of its own, 1.8 Å from the nearest part of the defect", "neighbours_in_r²SCAN": "3 C at 1.52 to 1.54 Å and 1 Si at 1.82 Å", "against": "the line of C in the perfect crystal", "shift_eV": {"r²SCAN": -1.57, "HSE06": -1.59, "PBEsol": -1.52}, "agreement_between_methods": "The three methods agree on the sign. They span 0.07 eV, or 4% of their mean size.", "parts_in_r²SCAN_eV": {"initial_state": -1.55, "screening": -0.02}, "alignment_and_images_included_in_r²SCAN_eV": 0.1, "reference_sites_in_r²SCAN": [{"neighbours": "4 C at 1.54 Å"}]}], "structure_in_r²SCAN": {"shape": "One Mg lies between the sites, with 9 C at 1.82 to 2.11 Å and 1 Si at 2.20 Å. One Si lies 0.43 Å from a 4-fold site of C, with 6 C at 1.82 to 2.27 Å and 1 Mg at 2.20 Å. A 4-fold site of C is empty, 1.09 Å from the Mg and 1.11 Å from the Si. Those two atoms are 2.20 Å apart.", "largest_force_eV_per_Å": 0.02, "triplet_above_the_closed_shell_at_this_structure_and_k_point_eV": 4.08, "nearest_and_most_shifted_atoms": {"columns": "atom, x, y and z (Å from the defect's middle), and initial-state shift (eV; C 1s, Mg 2p and Si 2p) from its own site in the perfect crystal, or for one of the defect's own atoms from its reference", "rows": ["Mg1 0.634 -0.633 0.634 +4.67", "Si2 -0.637 0.638 -0.637 +0.79", "C3 -1.143 -0.923 0.925 -1.32", "C4 0.927 -0.926 -1.143 -1.33", "C5 0.925 1.144 0.925 -1.33", "C6 -1.808 -0.119 -1.808 -1.55", "C7 0.120 1.809 -1.808 -1.55", "C8 -1.809 1.810 0.119 -1.55", "C9 1.838 0.092 1.838 +0.95", "C10 -0.090 -1.837 1.838 +0.95", "C11 1.839 -1.837 -0.092 +0.94", "C12 0.876 -0.875 2.713 +0.90", "C13 2.713 -0.876 0.876 +0.89", "C14 0.877 -2.712 0.876 +0.90", "C15 0.006 -1.827 -1.863 -0.20", "C16 -1.864 -1.828 0.005 -0.20"]}, "references": {"Mg_C(-2)": "One Mg lies on a 4-fold site of C, with 12 C at 1.83 to 2.56 Å.", "Si_C(0)": "One Si lies on a 4-fold site of C, with 4 C at 1.72 Å."}, "primitive_cell_Å": ["0.0000 1.7799 -1.7799", "-1.7799 -1.7799 0.0000", "0.0000 1.7799 1.7799"], "supercell_matrix": [[-3, 0, 3], [-3, 0, -3], [-3, -6, -3]], "nearest_image_Å": 10.7}, "run_times": ["r²SCAN relaxation in VASP, with core levels and a triplet's single point, 2 runs (216 atoms): 322 to 443 s each on 16 vCPUs (AMD EPYC).", "r²SCAN relaxation of the perfect cell in VASP, with core levels and Bader charges (216 atoms): 156 s on 16 vCPUs (AMD EPYC).", "r²SCAN relaxation in VASP, with core levels, a triplet's single point and Bader charges (216 atoms): 265 s on 16 vCPUs (AMD EPYC).", "r²SCAN single point in VASP, and its Bader charges in critic2 (216 atoms): 141 s on 16 vCPUs (AMD EPYC).", "r²SCAN single points without a core hole and with each, in VASP, from a semilocal warm-up, 4 runs (216 atoms): 120 to 654 s each on 16 vCPUs (AMD EPYC, Intel Xeon).", "HSE06 single point without a core hole, in VASP, from a semilocal warm-up, 4 runs (216 atoms): 224 to 469 s each on 16 vCPUs (AMD EPYC, Intel Xeon).", "HSE06 single point with a core hole, in VASP, from a semilocal warm-up, 6 runs (216 atoms): 319 to 521 s each on 16 vCPUs (AMD EPYC).", "PBEsol single points without a core hole and with each, in VASP, from a semilocal warm-up, 4 runs (216 atoms): 91 to 271 s each on 16 vCPUs (AMD EPYC).", "PBEsol single point without a core hole, in VASP, from a semilocal warm-up (216 atoms): 80 s on 16 vCPUs (AMD EPYC)."]}